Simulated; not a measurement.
{"formula": "VMn4Ga", "space_group": "C2/m", "property": "magnetic ground state among collinear orders", "method": {"name": "r²SCAN", "program": "dft", "known_error": "On metals of V to Ni other than oxides and halides in our tests, it told rightly whether a magnet has a net moment or is an antiferromagnet in 82 of 96, made strong magnets' net moments 14% too large on average, and gave moments to 13 of 22 that have no magnetic order. Its competing phases and elements may have used any of our builds. Put on one zero, their energies agreed within 0.13 meV per atom in nine of ten, but about one magnetic run in fifty ended in another state."}, "notes": ["The moments are spins alone, and a site's is that within a sphere whose radius is about 0.4 of its atom's shortest bond.", "A label such as Mn1 counts that element's sites, in the structure's order.", "Plain r²SCAN's moments in the antiferromagnetic metals that we tested were about right where the measured ones are large, but 1 to 2 μB too high where those are about 2 μB or less. Plain r²SCAN also gives moments, small or large, to many metals that have no magnetic order.", "r²SCAN's large moments on Mn made several metals' volumes over 5% too large in our tests."], "caution": "Some of these results are doubtful; see the notes after them.", "structure": {"cell": {"a": 9.648, "b": 3.134, "c": 5.981, "beta": 108.17}, "sites": [["V", "2a", 0, 0, 0], ["Mn", "4i", 0.3335, 0, 0.6717], ["Mn", "4i", 0.3319, 0, 0.1615], ["Ga", "2c", 0, 0, 0.5]], "relaxed_in": "r²SCAN", "starting_structure": "a calculated one from the Alexandria database"}, "values": {"magnetic_order": "antiferromagnetic", "kind_of_order_is_decided_in_this_method": true, "net_moment_μB_per_formula_unit": 0.0, "site_moments_μB": {"V": [2.1, -2.1], "Mn1": [3.63, -3.63], "Mn2": [3.55, -3.55], "Ga": [0.07, -0.07]}, "list_of_orders": [{"order": "the ground state's order (spins opposed in all of the Mn1–V pairs at 2.56 Å, all of the Mn2–V pairs at 2.58 Å, all of the Mn2–Mn2 pairs at 2.64 Å and all of the Mn1–Mn1 pairs at 2.73 Å)", "energy_meV_per_magnetic_atom": -72}, {"order": "spins opposed in all of the Mn1–V pairs at 2.56 Å, all of the Mn2–V pairs at 2.58 Å, all of the Mn2–Mn2 pairs at 2.64 Å and none of the Mn1–Mn1 pairs at 2.73 Å", "energy_meV_per_magnetic_atom": -43}, {"order": "spins opposed in all of the Mn1–V pairs at 2.56 Å, all of the Mn2–V pairs at 2.58 Å, none of the Mn2–Mn2 pairs at 2.64 Å and all of the Mn1–Mn1 pairs at 2.73 Å", "energy_meV_per_magnetic_atom": -27}, {"order": "Mn opposed to V (spins opposed in all of the Mn1–V pairs at 2.56 Å, all of the Mn2–V pairs at 2.58 Å, none of the Mn2–Mn2 pairs at 2.64 Å and none of the Mn1–Mn1 pairs at 2.73 Å)", "energy_meV_per_magnetic_atom": 0}]}, "ground_state": {"method": "r²SCAN", "program": "dft", "energy_above_hull_meV_per_atom": 17}, "notes_on_the_results": {"notes": ["By their coarse meshes of k-points, the list's energies can be several meV off.", "Spins are opposed in all of the Mn2–Mn2 pairs at 2.60 Å and in all of the Mn1–V pairs at 2.63 Å. The spins form alternating (010) layers, 1.6 Å apart.", "This is the lowest state found from 36 collinear starts. The list's distances and energies, per V or Mn atom, are from rougher runs with fewer k-points, on the structure relaxed from parallel spins. With the two compared states relaxed and with the full k-points, this state lies 95 meV per V or Mn atom below the state that parallel spins led to. Some spins of a parallel start turned over by themselves, so there is no relaxed parallel state to compare with. The list leaves out further states, from +69 up."]}}